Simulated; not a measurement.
{"formula": "Er4PdGa12", "space_group": "Im-3m", "property": "optical response and colour of a metal", "method": {"name": "r²SCAN", "program": "our DFT code", "known_error": "In our tests on 21 metals, its reflectance near 633 nm missed the measured one by 4 percentage points in the median, but by 19 to 28 in copper, TiN and AuAl₂, and in an earlier test by 38 in VN."}, "notes": ["The spectrum is that of independent particles, without local fields or spin–orbit coupling. The free electrons' damping isn't calculated, but taken as 0.1 eV. The transitions between bands are smeared by 0.1 eV, and their lifetimes, which would smooth peaks and dips, are left out.", "A reflectance is a flat surface's at normal incidence, and the colour is that of its mirror reflection in daylight. They and ε are means over polarisations. The film is free-standing and has that mean ε, and the sunlight is AM1.5G. The sphere is far smaller than the wavelength, and a value for a range is a mean over photon energy. The dip is the lowest clear local minimum from 390 to 750 nm, and its place is only rough.", "The 4f electrons of Er are held in the core, so every transition from or to them is missing.", "The lowest plasmon is taken as the first energy at which ε₁ rises through zero with an ε₂ under 2, or under 5 if that zero is sharp. The strongest peak of energy loss can lie far higher. Over 8 eV ε₁ often grazes zero, so the plasmon can be many eV wide, and another zero could have counted. Its energy hasn't been tested against measurement.", "The remaining notes are on the crystal's structure and ground state.", "Er is calculated as trivalent, with its 4f electrons held in the core, so their moment and levels are left out. Its PAW file is pslibrary's, regenerated with an added f projector that was set by agreement with VASP."], "structure": {"cell": {"a": 8.511}, "sites": [["Er", "8c", 0.25, 0.25, 0.25], ["Pd", "2a", 0, 0, 0], ["Ga", "12d", 0.25, 0, 0.5], ["Ga", "12e", 0.2973, 0, 0]], "relaxed_in": "r²SCAN", "starting_structure": "a calculated one from the Materials Project"}, "values": {"unscreened_plasma_energy_of_free_electrons_eV": 3.66, "lowest_plasmon_eV": 14.51, "interband_onset_eV": null, "reflectance_percent": {"450 nm": 65, "550 nm": 61, "633 nm": 63, "650 nm": 63}, "permittivity_at_633_nm": {"ε1": -5.6, "ε2": 28}, "dip_in_reflectance": {"wavelength_nm": 550, "reflectance_percent": 61}, "interband_ε2": {"0.5 eV": 121, "0.75 eV": 75, "1 eV": 58, "1.25 eV": 47, "1.5 eV": 38, "2 eV": 27, "3 eV": 17, "5 eV": 8.0}, "plasmonic_quality_−ε1/ε2_at_633_nm": 0.2, "colour_CIELAB": {"L*": 83, "a*": 1, "b*": -2, "C*": 2}, "sunlight_absorbed_by_an_opaque_piece_percent": 33, "daylight_through_a_10_nm_film_percent": 15, "absorption_of_a_small_sphere_in_water_um2_per_um3": {"400 to 700 nm": 11, "700 to 1350 nm": 3.5}, "mean_interband_ε2_from_800_to_2500_nm": 62}, "ground_state": {"method": "r²SCAN", "program": "our DFT code", "energy_above_hull_meV_per_atom": 0, "magnetic_order_without_4f_moments": "none"}, "notes_on_the_results": {"notes": ["With the transitions between bands, the lowest plasmon lies at 14.51 eV, where the mean ε₁ rises through zero and ε₂, with the free electrons' part, is 0.23.", "The mean ε₂ of the transitions between bands is already over 1 at 0.3 eV, the lowest energy that is looked at, so no onset is given. A clear window, in which it stays under 1 just above the plasmon, is looked for only where the plasmon lies under 5 eV.", "The absorption of a small sphere of it in water has no strong, clear peak between 0.5 and 5 eV, but rises to 65 μm² per μm³ by 5 eV. The sphere's plasmon needs ε₁ near −3.5 and a small ε₂."]}, "run_times": {"this_property": ["Our DFT code, r²SCAN single point with independent-particle optics (17 atoms, 6×6×6 k-mesh, 115 empty bands, k·p interpolation between the k-points): 33 min on 4 vCPUs (AMD EPYC)."]}}